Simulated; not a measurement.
{"formula": "Cd4As2Br3", "space_group": "Pa-3", "property": "formation and cohesive energy", "units": {"formation energy": "eV per atom", "cohesive energy": "eV per atom"}, "notes": ["The measured volume is a single paper's, mostly at room temperature, and other papers' can differ from it by 1 or 2%.", "These energies are for 0 K, without zero-point motion, and without spin–orbit coupling unless their method names it.", "The starting structure is a measured one from the Crystallography Open Database, with 72 atoms in the primitive cell.", "A method without structure_from relaxed the crystal itself. Its time sums all of its runs on this crystal, with any search of magnetic orders. A method with structure_from starts from that ground state, whose runs its time leaves out, and so does one with relaxed_again_from, which then relaxes the crystal by its own method. Runs on elements and free atoms, which many crystals share, are mostly left out too. Machines differ, so like runs' times can differ severalfold. K-points are counted before symmetry."], "calculated": {"the local density approximation": [{"method": "LDA", "program": "our DFT code", "notes": ["Its PAW files were made for PBE, and in tests two programs' LDA formation energies typically differed by 0.01 eV per atom, and by 0.02 in oxides."], "values": {"formation energy": -0.436}, "volume_above_measured_percent": -4.8, "vCPU_hours": 1.1, "longest_run": "Our DFT code, LDA relaxation (72 atoms, 2×2×2 k-mesh, 5 steps): 65 s on 16 vCPUs (Intel Xeon)"}], "GGAs": [{"method": "AM05", "program": "VASP 6.6.1", "values": {"formation energy": -0.463}, "volume_above_measured_percent": 2.5}, {"method": "BLYP", "program": "our DFT code", "values": {"formation energy": -0.573}, "volume_above_measured_percent": 16.8, "vCPU_hours": 1.4, "longest_run": "Our DFT code, BLYP single point with band energies (72 atoms, 3×3×3 k-mesh, bands at 18 k-points): 2.1 min on 16 vCPUs (AMD EPYC)"}, {"method": "PBE", "program": "VASP 6.6.1", "values": {"formation energy": -0.518}, "volume_above_measured_percent": 7.8}, {"method": "PBE", "program": "our DFT code", "values": {"formation energy": -0.517}, "volume_above_measured_percent": 7.7, "vCPU_hours": 0.98, "longest_run": "Our DFT code, PBE single point (72 atoms, 4 k-points, spin-polarised): 94 s on 4 vCPUs (Intel Xeon)"}, {"method": "PBEsol", "program": "our DFT code", "values": {"formation energy": -0.457}, "volume_above_measured_percent": -0.1, "vCPU_hours": 0.72, "longest_run": "Our DFT code, PBEsol single point (72 atoms, 4 k-points, spin-polarised): 87 s on 4 vCPUs (Intel Xeon)"}, {"method": "PBEsol", "program": "VASP 6.6.1", "values": {"formation energy": -0.458}, "volume_above_measured_percent": -0.3}, {"method": "revPBE", "program": "our DFT code", "values": {"formation energy": -0.516}, "volume_above_measured_percent": 13.2, "vCPU_hours": 0.85, "longest_run": "Our DFT code, revPBE single point (72 atoms, 4 k-points, spin-polarised): 97 s on 4 vCPUs (Intel Xeon)"}, {"method": "RPBE", "program": "our DFT code", "values": {"formation energy": -0.523}, "volume_above_measured_percent": 15.1, "vCPU_hours": 0.48, "longest_run": "Our DFT code, RPBE single point (72 atoms, 4 k-points, spin-polarised): 94 s on 4 vCPUs (Intel Xeon)"}], "GGAs with dispersion forces": [{"method": "BEEF-vdW", "program": "VASP 6.6.1", "values": {"formation energy": -0.536}, "volume_above_measured_percent": 10.8}, {"method": "optB86b-vdW", "program": "VASP 6.6.1", "values": {"formation energy": -0.481}, "volume_above_measured_percent": 1.4}, {"method": "optB88-vdW", "program": "VASP 6.6.1", "values": {"formation energy": -0.516}, "volume_above_measured_percent": 3.7}, {"method": "PBE+D3", "program": "our DFT code", "values": {"formation energy": -0.456}, "volume_above_measured_percent": 0.6, "vCPU_hours": 0.61, "longest_run": "Our DFT code, PBE+D3 single point (72 atoms, 4 k-points, spin-polarised): 97 s on 4 vCPUs (Intel Xeon)"}, {"method": "rev-vdW-DF2", "program": "VASP 6.6.1", "values": {"formation energy": -0.49}, "volume_above_measured_percent": 2.4}, {"method": "revPBE+D3", "program": "our DFT code", "values": {"formation energy": -0.426}, "volume_above_measured_percent": -1.9, "vCPU_hours": 0.92, "longest_run": "Our DFT code, revPBE+D3 single point (72 atoms, 4 k-points, spin-polarised): 97 s on 4 vCPUs (Intel Xeon)"}, {"method": "rVV10", "program": "VASP 6.6.1", "values": {"formation energy": -0.494}, "volume_above_measured_percent": 5.3}, {"method": "vdW-DF-cx", "program": "VASP 6.6.1", "values": {"formation energy": -0.455}, "volume_above_measured_percent": -0.6}, {"method": "vdW-DF2", "program": "VASP 6.6.1", "values": {"formation energy": -0.554}, "volume_above_measured_percent": 15.6}, {"method": "vdW-DF3-opt2", "program": "VASP 6.6.1", "values": {"formation energy": -0.482}, "volume_above_measured_percent": 1.4}], "meta-GGAs": [{"method": "LAK", "program": "VASP 6.6.1", "values": {"formation energy": -0.722}, "volume_above_measured_percent": 9.0}, {"method": "MS2", "program": "VASP 6.6.1", "values": {"formation energy": -0.465}, "volume_above_measured_percent": 1.5}, {"method": "OFR2", "program": "VASP 6.6.1", "notes": ["In our tests this functional took one or more elements, which it isn't run on, to energies that seem too low by over 0.1 eV per atom. A compound could do the same."], "values": {"formation energy": -0.55}, "volume_above_measured_percent": -0.6}, {"method": "r²SCAN", "program": "our DFT code", "values": {"formation energy": -0.64, "cohesive energy": 2.2}, "volume_above_measured_percent": 2.9, "vCPU_hours": 0.79, "longest_run": "Our DFT code, r²SCAN relaxation (72 atoms, 4 k-points, 4 steps): 50 s on 16 vCPUs (Intel Xeon)", "notes_on_the_results": {"notes": ["Its formation energy is from hcp Cd (space group P6_3/mmc), black As (space group Cmce, not its usual form) and solid Br₂ (space group Cmce)."]}}, {"method": "r²SCAN", "program": "VASP 6.6.1", "values": {"formation energy": -0.643, "cohesive energy": 2.19}, "volume_above_measured_percent": 2.8, "notes_on_the_results": {"notes": ["Its formation energy is from hcp Cd (space group P6_3/mmc), black As (space group Cmce, not its usual form) and solid Br₂ (space group Cmce)."]}}, {"method": "r²SCAN+D3", "program": "our DFT code", "values": {"formation energy": -0.617}, "volume_above_measured_percent": 0.2, "vCPU_hours": 0.94, "longest_run": "Our DFT code, r²SCAN+D3 relaxation (72 atoms, 4 k-points, 5 steps): 91 s on 16 vCPUs (AMD EPYC)"}, {"method": "r²SCAN+D4", "program": "our DFT code", "values": {"formation energy": -0.627}, "volume_above_measured_percent": 1.0, "vCPU_hours": 0.82, "longest_run": "Our DFT code, r²SCAN+D4 relaxation (72 atoms, 4 k-points, 5 steps): 54 s on 16 vCPUs (Intel Xeon)"}, {"method": "r²SCAN+rVV10", "program": "our DFT code", "values": {"formation energy": -0.61, "cohesive energy": 2.38}, "volume_above_measured_percent": -0.1, "vCPU_hours": 0.95, "longest_run": "Our DFT code, r²SCAN+rVV10 single point with band energies (72 atoms, 2×2×2 k-mesh, bands at 6 k-points): 66 s on 16 vCPUs (Intel Xeon)"}, {"method": "r²SCAN-L", "program": "VASP 6.6.1", "notes": ["In our tests this functional took one or more elements, which it isn't run on, to energies that seem too low by over 0.1 eV per atom. A compound could do the same."], "values": {"formation energy": -0.606}, "volume_above_measured_percent": 4.5}, {"method": "SCAN", "program": "VASP 6.6.1", "values": {"formation energy": -0.596}, "volume_above_measured_percent": 1.7}], "hybrid functionals": [{"method": "B3LYP", "program": "our DFT code", "values": {"formation energy": -0.668}, "volume_above_measured_percent": 12.2, "vCPU_hours": 2.4, "longest_run": "Our DFT code, B3LYP relaxation (72 atoms, 1 k-point, 6 steps): 88 s on 32 vCPUs (AMD EPYC)"}, {"method": "HSE06", "program": "our DFT code", "values": {"formation energy": -0.613}, "volume_above_measured_percent": 5.8, "vCPU_hours": 2.9, "longest_run": "Our DFT code, HSE06 relaxation (72 atoms, 1 k-point, 6 steps): 2.4 min on 32 vCPUs (AMD EPYC)"}, {"method": "HSE06+D3", "program": "our DFT code", "values": {"formation energy": -0.544}, "volume_above_measured_percent": -2.1, "vCPU_hours": 3.2, "longest_run": "Our DFT code, HSE06+D3 single point (72 atoms, 1 k-point): 68 s on 32 vCPUs (Intel Xeon)"}, {"method": "HSEsol", "program": "our DFT code", "values": {"formation energy": -0.584}, "volume_above_measured_percent": -0.2, "vCPU_hours": 13, "longest_run": "Our DFT code, HSEsol relaxation (72 atoms, 1 k-point, 6 steps): 11 min on 32 vCPUs (AMD EPYC)"}, {"method": "PBE0", "program": "our DFT code", "values": {"formation energy": -0.622}, "volume_above_measured_percent": 5.3, "vCPU_hours": 3.6, "longest_run": "Our DFT code, PBE0 single point (72 atoms, 4 k-points): 3.3 min on 32 vCPUs (Intel Xeon)"}, {"method": "r²SCAN0", "program": "our DFT code", "values": {"formation energy": -0.713}, "volume_above_measured_percent": 2.5, "vCPU_hours": 3.8, "longest_run": "Our DFT code, r²SCAN0 single point (72 atoms, 4 k-points): 3.8 min on 32 vCPUs (Intel Xeon)"}, {"method": "r²SCANh", "program": "our DFT code", "values": {"formation energy": -0.672}, "volume_above_measured_percent": 3.0, "vCPU_hours": 2.7, "longest_run": "Our DFT code, r²SCANh single point (72 atoms, 4 k-points): 97 s on 32 vCPUs (Intel Xeon)"}]}, "without_a_value": [{"methods": ["HSE06 in VASP"], "why": "It gave no result. The cell is over our size limit for HSE06 in VASP, which counts its volume, electrons and k-points."}, {"methods": ["r²SCAN in ABINIT"], "why": "It gave no result. The electrons did not reach self-consistency."}, {"methods": ["revTPSS in VASP"], "why": "It gave no result. It was stopped before it finished."}]}